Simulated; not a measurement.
{"formula": "DyPtIn", "space_group": "P-62m", "property": "electric field gradients and quadrupole couplings", "method": {"name": "r²SCAN", "program": "our DFT code", "known_error": "These runs use's own PAW data, which differ from the ground state's."}, "notes": ["The gradients are for atoms at rest. Vzz is the tensor's principal value of largest size. A coupling is the size of eQVzz/h, for the isotope's tabulated quadrupole moment Q (Stone, IAEA, INDC(NDS)-0833, 2021). A site's number counts its element's sites in the structure's order.", "Spin–orbit coupling is left out, which can move the gradients at and beside Pt and In. In our tests it moved some heavy elements' by next to nothing, and Bi's in Bi₂Se₃ by over half.", "In our tests on five metals of lanthanides with 4f in the core, each relaxed in both codes, our DFT code's and VASP's gradients at atoms other than the lanthanide and Pt differed by up to a quarter, and small ones and their asymmetries by more.", "Any hyperfine field from the 4f moments of Dy is left out.", "The remaining notes are on the crystal's structure and ground state.", "Dy is calculated as trivalent, with its 4f electrons held in the core, so their moment and levels are left out. Its PAW file is pslibrary's, regenerated with an added f projector that was set by agreement with VASP.", "The ground state's values with spin–orbit coupling are our DFT code's without it, plus the changes that VASP finds in r²SCAN, since our DFT code can't add it with our PAW files that hold 4f electrons in the core."], "caution": "Some of these results are doubtful; see the notes after them.", "structure": {"cell": {"a": 7.626, "c": 3.84}, "sites": [["Dy", "3f", 0.4064, 0, 0], ["Pt", "1a", 0, 0, 0], ["Pt", "2d", "1/3", "2/3", 0.5], ["In", "3g", 0.7397, 0, 0.5]], "relaxed_in": "r²SCAN", "starting_structure": "a measured one from the Crystallography Open Database"}, "values": {"sites": {"Dy": {"Vzz_1e21_V_per_m2": null}, "Pt1": {"Vzz_1e21_V_per_m2": 13.9, "asymmetry": 0.0, "Vzz_axis": "along c"}, "Pt2": {"Vzz_1e21_V_per_m2": 38.6, "asymmetry": 0.0, "Vzz_axis": "along c"}, "In": {"Vzz_1e21_V_per_m2": 3.42, "asymmetry": 0.89, "isotope": "115In", "quadrupole_coupling_size_MHz": 63.9, "highest_NQR_line_MHz": 9.92}}}, "ground_state": {"method": "r²SCAN", "program": "our DFT code", "energy_above_hull_meV_per_atom": 0, "magnetic_order_without_4f_moments": "none"}, "notes_on_the_results": {"notes": ["In 10²¹ V/m², Vzz comes out as +6.21 (asymmetry 0.19) at Dy. That isn't given as a value, since the 4f electrons are frozen as a round shell, which leaves out their own gradient.", "At Pt1, a coarser mesh of k-points changes the gradient by 9%.", "By Löwdin's projections in our DFT code, Pt1's d orbitals hold 9.05 electrons, and dxy + dx²−y² − (dxz + dyz)/2 − dz² is +0.02, with z along the axis of Vzz; Pt2's d orbitals hold 9.02 electrons, and dxy + dx²−y² − (dxz + dyz)/2 − dz² is −0.02, with z along the axis of Vzz. These counts move charge from anions to cations, so they compare only between sites with like neighbours, and to about 0.03 electron. A positive imbalance makes Vzz more positive, but uneven p orbitals, which aren't counted, often outweigh it.", "The gradient at Pt1 and Pt2 is what is left of large parts that cancel.", "At In, a coarser mesh of k-points may change the gradient by up to a quarter, or by 0.04 × 10²¹ V/m² where it is small.", "We haven't compared a gradient at Pt1 and Pt2 with measurement, so the known error doesn't cover it.", "Where the asymmetry is near 1, Vzz's sign and axis say little.", "The remaining notes are on the crystal's structure and ground state.", "Learned potentials relaxed some other structures of this formula and put them higher, and DFT didn't calculate them, so one may still be lower."]}, "run_times": {"this_property": ["Our DFT code, r²SCAN single point with electric field gradients (9 atoms, 2,541 k-points): 2.4 min on 4 vCPUs (Intel Xeon).", "Our DFT code, r²SCAN single point with electric field gradients on a coarser k-mesh as a check (9 atoms, 1,377 k-points): 63 s on 4 vCPUs (Intel Xeon).", "Our DFT code, r²SCAN single point (9 atoms, 637 k-points): 33 s on 4 vCPUs (AMD EPYC).", "Together these used 16 vCPU-minutes."]}}